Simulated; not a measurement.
{"step": "Si–H + H₂O → Si–OH + H₂", "site": "a dangling bond on Si, backed by three Si (a centre of the Pb family)", "place": "0.7 Å into the Si₀.₇₅Ge₀.₂₅ from interface 2, strained Si₀.₇₅Ge₀.₂₅(110) under SiO₂", "stack": "SiO₂ on strained Si₀.₇₅Ge₀.₂₅(110)", "series": ["a molecule that takes the H off one passivated site (at H124, a dangling bond on Si, backed by three Si (a centre of the Pb family)) in a stack of SiO₂ on strained Si₀.₇₅Ge₀.₂₅(110), by the molecule", "the step X–H + H₂O → X–OH + H₂ (X is the site's own atom), at the dangling bonds in a stack of SiO₂ on strained Si₀.₇₅Ge₀.₂₅(110)"], "model": "The clean cell has 231 atoms and is 10.9 × 11.5 Å in the plane. It repeats 19 Å of Si₀.₇₅Ge₀.₂₅ and 12 Å of amorphous SiO₂, with no vacuum. In the plane the Si₀.₇₅Ge₀.₂₅ has r²SCAN's lattice constant of Si (a = 5.444 Å). The alloy has its share of Ge in each plane, at random, but its atoms that bond to the film's anions are all Si, and so are those that bear H. Its band edges are those of a 16-atom cell, which in r²SCAN lay within 0.06 eV (about 10% of the gap) of the mean of six random 64-atom ones. The film is one small, fully bonded network of about 2.3 g/cm³, which stands in for the glass. The channel's atoms with one, two and three bonds to O number 10, 1 and 0 at interface 1, and 10, 0 and 0 at interface 2. The cell has the bonds of a model of SiO₂ on Si(110). That is one of 48 networks that were annealed by switching bonds under a model of springs, with six H atoms on chosen sorts of site. The learned potential PET-MAD relaxed the lowest, and r²SCAN chose among eight for a low energy, a clean gap, a small field in the channel and a usual density. The cell was aged until 47 anneals and pushes with PET-MAD proposed nothing that r²SCAN put 0.01 eV lower. r²SCAN then relaxed its atoms and its period. A real interface has many local structures, and this is only one.", "method": "Plane-wave PAW DFT in our DFT code, with waves that fade out about a cutoff of 510 eV and end at 561, the one k-point (¼, ¼, ¼) and 0.01 eV of Gaussian smearing. A model of springs sketched routes for this step, with its possible partners and the sides from which they meet. PET-MAD and another learned potential followed those, and proposed 6 routes. The meta-GGA r²SCAN took a single point at each one's top, and relaxed the ends of each, with all atoms free in a fixed lattice. It ran a climbing-image nudged elastic band of five inner images on 3 of them, and the one with about the lowest top is given, with a preference for the named bonds and for low ends. The screened hybrid HSE06 then relaxed that route's ends and band again. The values in the double range-separated hybrid HISS are single points on HSE06's structures. The values in r²SCAN+rVV10 and the GGA RPBE are single points on r²SCAN's structures. The periodic images of each stage's fitted dipole are removed by this study's own model of layered dielectrics. Every functional's start, top and end were solved with a search for lower electronic states. This is one step at one site of one model, and another mechanism can be lower. The energies have no vibrations, tunnelling or temperature.", "known_errors": "Against 10 measured activation energies of H₂'s reaction with dangling bonds and of the H's loss, with zero-point terms, HSE06 was 0.35 eV off on average (16% of their size). That missed our marks, but beat predicting no change between like cases. The others' mean misses were: HISS 0.36 eV (17%), r²SCAN 0.39 eV (18%). At the Si and Ge of a channel, its barriers counted from H₂ in the gas were on average 0.33 eV too low (21%), and its energies to free an H atom 0.48 eV too high (18%). Some of the measured barriers count from H₂ dissolved in the oxide, which could move that first error by 0.1 eV (6%) either way. Those are all in Si, SiGe, SiC or SiO₂, and no other material's, passivant's or step's energy was checked. In 162 cases drawn at random, a wider search from another seed found a top over 0.1 eV lower in r²SCAN for 11, by up to 1.05 eV (65% of its barrier). In 124 cases, VASP's r²SCAN barrier on the same structures differed by 0.01 eV on average (0.9%).", "notes": ["In HSE06 and r²SCAN the step between the relaxed ends differs from its name, as Si147–O233 also breaks.", "In r²SCAN another route's start, with the reactants placed otherwise, lies 0.06 eV under this one's, so the barrier from there is that much higher.", "In r²SCAN another route's end, with the products placed otherwise, lies 0.46 eV under this one's, so the barrier from there is that much higher."], "conventions": "The reaction energy is the end's less the start's. Each is this route's own local minimum, with the reactants or the products side by side, and their lowest form can lie well under it. Atoms keep their numbers in the clean stack, but for added ones and the site's own H, which follow those, and z runs across the layers. Each near atom is given in one periodic image, so a bond may cross the cell's edge. An IAO charge is an atom's charge in our DFT code's intrinsic atomic orbitals.", "bonds_in_HSE06": {"broken": ["Si8–H232", "Si147–O233", "O233–H235"], "formed": ["Si8–O233", "H232–H235"]}, "barrier_eV": {"HSE06": 1.23, "HISS": 1.42, "r²SCAN": 1.23, "r²SCAN+rVV10": 1.22, "RPBE": 1.0}, "reverse_barrier_eV": {"HSE06": 0.98, "HISS": 1.14, "r²SCAN": 0.97, "r²SCAN+rVV10": 0.95, "RPBE": 0.9}, "reaction_energy_eV": {"HSE06": 0.25, "HISS": 0.27, "r²SCAN": 0.26, "r²SCAN+rVV10": 0.28, "RPBE": 0.1}, "eV over the neutral passivated site alone and H₂O in the gas": {"start": {"HSE06": 0.7, "HISS": 0.61, "r²SCAN": 0.49, "r²SCAN+rVV10": 0.27, "RPBE": 1.37}, "top": {"HSE06": 1.94, "HISS": 2.03, "r²SCAN": 1.72, "r²SCAN+rVV10": 1.49, "RPBE": 2.37}, "end": {"HSE06": 0.95, "HISS": 0.88, "r²SCAN": 0.75, "r²SCAN+rVV10": 0.55, "RPBE": 1.47}}, "agreement_of_the_functionals": {"spread_of_the_barrier": "0.42 eV, or 34% of HSE06's barrier", "all_give_the_reaction_energy_one_sign": true}, "paths": {"HSE06": {"distance_along_it_angstrom": [0.0, 1.77, 2.01, 3.11, 5.04, 6.11, 7.14], "uncorrected_energy_eV": [0.0, 0.49, 0.43, 0.57, 1.25, 1.0, 0.25], "lengths_angstrom": {"Si8–H232": [1.48, 1.47, 1.48, 1.47, 1.94, 2.61, 2.84], "Si8–O233": [3.76, 3.32, 3.44, 2.99, 1.83, 1.78, 1.65], "Si147–O233": [1.95, 2.78, 2.59, 2.98, 3.61, 3.76, 3.83], "H232–H235": [1.81, 2.4, 2.29, 1.91, 1.88, 1.41, 0.75], "O233–H235": [0.96, 0.96, 0.96, 0.96, 0.99, 1.01, 1.86]}}, "r²SCAN": {"distance_along_it_angstrom": [0.0, 1.19, 2.25, 3.41, 4.55, 5.66, 6.66], "uncorrected_energy_eV": [0.0, 0.19, 0.49, 0.78, 1.25, 1.03, 0.26], "lengths_angstrom": {"Si8–H232": [1.48, 1.48, 1.47, 1.49, 1.91, 2.6, 2.83], "Si8–O233": [3.75, 3.58, 3.12, 2.26, 1.84, 1.78, 1.65], "Si147–O233": [1.96, 2.12, 2.84, 3.35, 3.59, 3.76, 3.82], "H232–H235": [1.79, 1.98, 1.95, 1.89, 1.89, 1.33, 0.75], "O233–H235": [0.97, 0.97, 0.96, 0.97, 0.99, 1.04, 1.86]}}}, "hydrogen's_vibrations_in_r²SCAN": {"moving_atoms_with_all_others_held": ["H232", "H235"], "harmonic_modes_per_cm": {"start": [587, 614, 645, 1147, 2247, 3599], "top": [615, 674, 769, 1232, 1348, 3094], "end": [605, 634, 675, 747, 767, 4149]}, "note": "The top's unstable mode needs atoms that are held here, so it isn't among these, and the top's zero-point term keeps a mode too many.", "zero_point_energy_to_add_eV": {"barrier": {"H": -0.069, "D": -0.049}, "reverse_barrier": {"H": 0.009, "D": 0.007}, "reaction_energy": {"H": -0.078, "D": -0.055}}}, "rates": {"about": "Estimates as (kT/h) exp(−barrier/kT), with any zero-point term above, and with no entropy or tunnelling. They are for atoms that already lie as at that end, so the supply of a reactant isn't in them. A barrier under 0.15 eV has none, nor has a path with no top between its ends, or an end that is held or that lies over a dip. The isotope ratio is from the harmonic partition functions of the modes above. An error of 0.1 eV is a factor of 18 at 125 °C, and of 6 at 400 °C.", "forward at 125 °C": {"log10_per_second": {"HSE06": -1.8, "HISS": -4.2, "r²SCAN": -1.8, "r²SCAN+rVV10": -1.7, "RPBE": 1.1}, "spread_in_decades": 5.3, "rate_over_that_with_D_for_every_moving_H": 1.8}, "forward at 400 °C": {"log10_per_second": {"HSE06": 4.5, "HISS": 3.0, "r²SCAN": 4.5, "r²SCAN+rVV10": 4.5, "RPBE": 6.2}, "spread_in_decades": 3.2, "rate_over_that_with_D_for_every_moving_H": 1.4}, "reverse at 125 °C": {"log10_per_second": {"HSE06": 0.4, "HISS": -1.6, "r²SCAN": 0.5, "r²SCAN+rVV10": 0.8, "RPBE": 1.4}, "spread_in_decades": 3.0, "rate_over_that_with_D_for_every_moving_H": 1.1}, "reverse at 400 °C": {"log10_per_second": {"HSE06": 5.7, "HISS": 4.5, "r²SCAN": 5.8, "r²SCAN+rVV10": 6.0, "RPBE": 6.3}, "spread_in_decades": 1.8, "rate_over_that_with_D_for_every_moving_H": 1.1}}, "electrons_in_HSE06": {"gap of Si₀.₇₅Ge₀.₂₅, eV": 0.9, "start": {"iao_charges": {"H232": -0.1, "O233": -0.65, "H234": 0.39, "H235": 0.4, "Si8": 0.01}}, "top": {"iao_charges": {"H232": -0.26, "O233": -0.66, "H234": 0.4, "H235": 0.4, "Si8": 0.33}, "localised orbitals over the valence edge of Si₀.₇₅Ge₀.₂₅": [{"eV": 0.04, "spin": "both", "filling": 1.0, "largest_shares": {"H232": 0.16, "Ge35": 0.16, "Si19": 0.11, "Si8": 0.07}}]}, "end": {"iao_charges": {"H232": -0.1, "O233": -0.81, "H234": 0.39, "H235": 0.11, "Si8": 0.47}}}, "ends_in_HSE06": {"start": [{"atom": "H232", "bonds_angstrom": {"Si8": 1.478}}, {"atom": "O233", "bonds_angstrom": {"H235": 0.964, "H234": 0.976, "Si147": 1.954}, "bond_angles_degrees": [106.7, 109.5, 112.2]}, {"atom": "H234", "bonds_angstrom": {"O233": 0.976}}, {"atom": "H235", "bonds_angstrom": {"O233": 0.964}}, {"atom": "Si8", "bonds_angstrom": {"H232": 1.478, "Si19": 2.334, "Si4": 2.34, "Si9": 2.349}, "bond_angles_degrees": [102.7, 107.3, 107.9, 109.1, 111.3, 117.4]}], "end": [{"atom": "H232", "bonds_angstrom": {"H235": 0.754}}, {"atom": "O233", "bonds_angstrom": {"H234": 0.965, "Si8": 1.649}, "bond_angles_degrees": [120.5]}, {"atom": "H234", "bonds_angstrom": {"O233": 0.965}}, {"atom": "H235", "bonds_angstrom": {"H232": 0.754}}, {"atom": "Si8", "bonds_angstrom": {"O233": 1.649, "Si4": 2.323, "Si9": 2.346, "Si19": 2.386}, "bond_angles_degrees": [98.5, 107.1, 108.5, 111.4, 112.2, 118.8]}]}, "near_atoms_in_HSE06_angstrom": {"start": {"H235": [-0.06, -0.49, -1.17], "O233": [-0.55, -0.46, -1.99], "H234": [-1.5, -0.41, -1.75], "O219": [1.11, 1.33, 0.28], "H232": [-0.73, -0.48, 0.51], "Si8": [-1.77, -0.52, 1.57], "Si135": [0.47, 2.58, -0.53], "O200": [1.12, -2.38, 0.26], "O196": [-0.58, 2.11, -1.64], "Si6": [2.1, 1.39, 1.63], "O169": [-0.61, -2.87, -1.67], "Si144": [0.4, -3.54, -0.64], "Si19": [-0.5, -0.5, 3.53], "O208": [1.31, -1.63, -3.03], "Si4": [-2.96, 1.49, 1.45], "O192": [-3.19, -0.54, -1.42], "Si12": [2.17, -2.39, 1.55], "Si147": [-0.24, -2.05, -3.09], "Si11": [3.52, -0.46, 1.52], "Si15": [0.84, 1.4, 3.57], "O216": [-3.65, 1.66, -0.04], "Si151": [-1.7, 2.78, -2.57], "Si9": [-3.0, -2.51, 1.37], "Si152": [-3.78, 0.99, -1.5], "Si126": [2.37, -0.54, -3.52], "O211": [-2.93, 1.74, -2.63], "Ge20": [0.89, -2.42, 3.53], "O215": [-1.22, -1.22, -4.12], "O184": [-3.81, -2.66, -0.07], "H127": [1.75, 0.67, -4.08], "Si146": [-3.98, -1.97, -1.52], "O187": [-3.36, -2.78, -2.75]}, "top, those over 0.1 Å from the start": {"H235": [0.0, 0.0, 0.0], "O233": [-0.91, -0.37, -0.12], "H234": [-0.88, -1.14, -0.74], "H232": [0.2, -0.47, 1.81], "Si135": [0.46, 2.51, -0.62], "O196": [-0.54, 1.93, -1.74], "O169": [-0.49, -2.43, -1.67], "Si144": [0.43, -3.39, -0.68], "O208": [1.01, -1.07, -3.25], "O192": [-3.25, -0.64, -1.43], "Si147": [-0.25, -2.03, -3.25], "Si151": [-1.7, 2.63, -2.61], "Si152": [-3.78, 0.88, -1.54], "Si126": [2.41, -0.36, -3.54], "O211": [-2.94, 1.61, -2.7], "O215": [-1.42, -1.23, -4.02], "H127": [2.2, 0.98, -4.09], "Si146": [-4.03, -2.06, -1.49], "O187": [-3.39, -2.9, -2.7]}, "end, those over 0.1 Å from the start": {"H235": [0.64, -0.45, 1.04], "O233": [-0.96, -0.3, 0.11], "H234": [-0.93, -0.98, -0.58], "O219": [1.35, 1.38, 0.19], "H232": [0.96, -0.51, 1.71], "Si8": [-1.86, -0.52, 1.47], "Si135": [0.5, 2.47, -0.63], "O200": [1.25, -2.43, 0.3], "O196": [-0.49, 1.89, -1.76], "O169": [-0.45, -2.41, -1.67], "Si144": [0.44, -3.39, -0.69], "O208": [1.0, -1.03, -3.31], "O192": [-3.28, -0.66, -1.38], "Si12": [2.26, -2.39, 1.61], "Si147": [-0.25, -2.02, -3.24], "Si151": [-1.68, 2.6, -2.58], "Si152": [-3.8, 0.86, -1.52], "Si126": [2.42, -0.35, -3.54], "O211": [-2.92, 1.58, -2.66], "O215": [-1.44, -1.24, -4.0], "O184": [-3.92, -2.76, 0.0], "H127": [2.25, 1.0, -4.08], "Si146": [-4.05, -2.08, -1.46], "O187": [-3.38, -2.94, -2.64]}}, "other_routes_in_r²SCAN": ["Its top lies 0.02 eV over the given one's, and in it Si147–O233 also breaks.", "Its top lies 0.17 eV over the given one's, and in it Si147–O233 also breaks."], "run_times": ["r²SCAN relaxation in our DFT code (231 atoms): 51 s on 16 vCPUs (AMD EPYC).", "r²SCAN single point with a search for lower states in our DFT code, 4 runs (231 to 234 atoms): 155 to 220 s each on 16 vCPUs (AMD EPYC, AMD EPYC 9755, Intel Xeon).", "sketches of the reaction's routes from a model of springs: 4 s on 2 vCPUs (AMD EPYC).", "searches for saddles and their ends with a learned potential, and not DFT (234 atoms): 88 s on one shared H100.", "r²SCAN single point in our DFT code, 6 runs (234 atoms): 46 to 57 s each on 16 vCPUs (AMD EPYC, Intel Xeon).", "r²SCAN relaxation of a reaction's end in our DFT code, 12 runs (234 atoms): 107 to 611 s each on 16 vCPUs (AMD EPYC, AMD EPYC 9755, Intel Xeon, Intel Xeon 6975P-C).", "search of the reaction's routes with the learned potential PET-MAD (234 atoms): 876 s on 16 vCPUs (AMD EPYC).", "r²SCAN elastic band in our DFT code, 3 runs (234 atoms): 1,274 to 2,548 s each on 16 vCPUs (Intel Xeon).", "HSE06 relaxation in our DFT code (231 atoms): 279 s on 16 vCPUs (AMD EPYC).", "HSE06 single point with a search for lower states in our DFT code (231 atoms): 31 s on one H200.", "HSE06 relaxation of a reaction's end in our DFT code, 2 runs (234 atoms): 496 to 789 s each on 16 vCPUs (Intel Xeon, Intel Xeon 6975P-C).", "HSE06 elastic band in our DFT code (234 atoms): 2,466 s on 32 vCPUs (AMD EPYC).", "HSE06 single point with a search for lower states in our DFT code, 3 runs (234 atoms): 33 s each on one H100.", "HISS single point with a search for lower states in our DFT code, 3 runs (234 atoms): 47 to 48 s each on one H100.", "HISS single point with a search for lower states in our DFT code (231 atoms): 48 s on one H200.", "RPBE single point with a search for lower states in our DFT code, 4 runs (231 to 234 atoms): 69 to 116 s each on 16 vCPUs (AMD EPYC, Intel Xeon).", "r²SCAN+rVV10 single point with a search for lower states in our DFT code, 4 runs (231 to 234 atoms): 125 to 332 s each on 16 vCPUs (AMD EPYC, Intel Xeon).", "r²SCAN displacements of hydrogen in our DFT code, 3 runs (234 atoms): 388 to 478 s each on 16 vCPUs (Intel Xeon)."]}